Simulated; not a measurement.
{"material": "amorphous Ge₂₃Se₅₃S₂₄", "nominal_atomic_percent": {"Ge": 23.0, "S": 24.0, "Se": 53.0}, "how_its_cells_were_made": "A learned potential (a NEP) cooled 6 melts of about 100 atoms (starting temperature 1200 K) at 0.7 K/ps, under 0.3 GPa, and another, PET-MAD, annealed them. VASP, in r²SCAN+rVV10 without spin, then relaxed each glass's atoms and volume at 0 K. The melts were cooled under a load, which was chosen to bring six trial glasses near their measured densities. So fast a quench leaves more disorder than a real glass has, and the composition may really crystallise or unmix.", "cell": "Number 4 of 6. One cell's values scatter about the glass's.", "atoms_in_the_cell": {"Ge": 23, "S": 24, "Se": 53}, "structure": {"method": "A learned potential's quench, last relaxed in r²SCAN+rVV10 by our DFT code.", "cubic_cell_side_angstrom": 14.544, "positions_angstrom": {"Ge": [[11.02, 13.12, 11.52], [1.56, 1.4, 13.86], [1.73, 12.34, 13.84], [4.59, 14.23, 13.97], [6.23, 8.73, 2.58], [7.74, 5.6, 8.64], [10.68, 12.48, 0.66], [6.54, 13.36, 11.25], [7.81, 9.97, 5.69], [1.14, 1.7, 8.21], [4.67, 2.61, 7.87], [12.3, 1.26, 9.62], [5.03, 7.11, 14.36], [7.94, 11.84, 2.7], [6.94, 3.49, 5.56], [0.12, 7.05, 10.02], [1.17, 12.4, 5.12], [14.09, 4.12, 8.49], [12.29, 8.02, 11.48], [3.59, 8.32, 11.18], [4.83, 11.37, 9.87], [2.6, 14.09, 2.26], [13.17, 10.98, 13.29]], "S": [[10.73, 0.66, 8.1], [9.73, 8.82, 5.46], [12.88, 12.33, 0.49], [0.76, 10.38, 13.31], [6.57, 11.12, 11.26], [7.81, 12.05, 4.91], [4.45, 7.53, 1.94], [13.76, 9.08, 10.12], [4.04, 4.49, 6.81], [11.01, 2.02, 6.6], [2.71, 10.82, 4.61], [6.68, 14.34, 13.24], [12.87, 11.89, 11.27], [6.52, 1.8, 6.96], [12.28, 3.49, 9.66], [11.48, 0.76, 11.67], [3.87, 12.25, 13.27], [13.47, 6.13, 11.68], [11.8, 11.26, 6.03], [3.48, 8.44, 13.4], [13.96, 6.27, 8.03], [4.75, 14.41, 1.65], [12.01, 3.53, 0.42], [3.66, 1.52, 13.11]], "Se": [[2.6, 14.28, 4.62], [14.48, 2.86, 6.53], [2.44, 6.57, 10.05], [5.83, 7.0, 8.57], [9.94, 6.57, 8.88], [10.81, 9.55, 7.21], [14.09, 4.18, 0.43], [10.01, 7.99, 10.8], [11.9, 9.0, 13.6], [11.65, 4.1, 4.1], [5.16, 3.34, 10.12], [5.99, 10.92, 1.73], [1.33, 1.46, 1.66], [13.26, 9.18, 2.77], [5.23, 10.43, 7.76], [9.37, 4.58, 12.68], [7.95, 14.07, 1.87], [7.29, 7.82, 14.02], [10.25, 14.53, 1.75], [1.51, 3.48, 9.71], [11.16, 0.78, 4.77], [9.72, 12.5, 9.65], [11.98, 7.27, 2.64], [7.92, 3.0, 13.66], [5.9, 7.94, 10.74], [7.47, 3.62, 9.95], [13.67, 12.7, 3.87], [4.56, 13.73, 10.03], [2.74, 10.4, 10.42], [6.11, 8.5, 4.93], [6.36, 3.97, 0.55], [8.05, 7.5, 1.68], [1.75, 8.85, 4.77], [9.53, 4.12, 2.96], [8.23, 14.3, 9.86], [8.24, 5.32, 6.33], [12.9, 12.51, 7.42], [3.17, 0.74, 7.6], [11.83, 6.28, 4.83], [14.37, 0.1, 9.36], [9.56, 12.26, 13.15], [4.57, 4.85, 13.82], [8.13, 2.45, 3.8], [0.96, 8.44, 2.61], [0.63, 11.77, 7.34], [0.53, 14.09, 12.82], [13.35, 0.48, 3.88], [9.94, 10.73, 2.06], [7.6, 10.29, 8.01], [10.8, 5.32, 14.38], [1.77, 12.0, 1.61], [0.53, 3.37, 12.99], [4.78, 4.1, 4.76]]}}, "density": {"method": "The volume that VASP's r²SCAN+rVV10 gave after the learned potential's quench.", "known_error": "It was about 4% under the measured density in 32 chalcogenide glasses and films.", "g_per_cm3": 3.58}, "thermal_conductivity": {"method": "Calculated by the harmonic theory of Allen and Feldman, in r²SCAN+rVV10 without spin, by our plane-wave PAW DFT code. That relaxed the cell's atoms again at its volume, to 0.003 eV/Å, and found its force constants by perturbation theory, at 300 eV and Γ. They were interpolated to 4×4×4 wavevectors, with the long-ranged forces of the Born charges. A mode's diffusivity sums its couplings to the others by the heat flux, and we gave that sum's delta function a Gaussian's standard deviation of 0.46 meV, which is four spacings of the lower half of the modes. The modes have Bose–Einstein statistics, and the structure is frozen at every temperature. Anharmonicity, the long free paths of sound waves, any electrons' heat and a film's interfaces are left out.", "known_error": "It usually reads low, and it failed its check on changes. For about 35 chalcogenide glasses and films at room temperature, it gave a median of about 0.75 of the measured value, and 0.6 to 1.15 for eight in ten. Most bulk selenides read about 0.7, as did Ge₂Sb₂Te₅, the best-measured film, while one laboratory's films and two Te-rich glasses mostly read high. It followed the changes among bulk Ge–Ga–Se glasses, but among like tellurides it did worse than assuming none. Other temperatures are unchecked, and many such glasses soften or crystallise below 600 K.", "cautions": ["Some of these results are doubtful; see the notes after them."], "at_300_k_w_per_m_k": 0.137, "along_x_y_and_z_at_300_k_w_per_m_k": [0.155, 0.122, 0.134], "by_temperature_w_per_m_k": {"100 K": 0.122, "150 K": 0.13, "200 K": 0.134, "250 K": 0.136, "300 K": 0.137, "400 K": 0.138, "500 K": 0.139, "600 K": 0.139}, "notes_on_the_results": {"cautions": ["In this cell, some interpolated modes away from Γ are imaginary, and are left out."]}}, "dielectric_response": {"method": "Perturbation theory in r²SCAN+rVV10 by our DFT code, on one shifted k-point, with the ions' part from the harmonic modes at Γ. One soft mode can dominate that part in a cell.", "known_error": "These weren't checked against measurements, and defect levels in a quenched cell's gap can inflate them. In 99 chalcogenide cells the electronic constant was a median 6% above that of a method in VASP, and the static one 9%.", "electronic_dielectric_constant": 5.38, "static_dielectric_constant": 6.65, "mean_born_charges_e": {"Ge": 2.44, "S": -1.18, "Se": -0.53}}, "run_times": ["r²SCAN+rVV10 relaxation, perturbation theory with a field and Allen–Feldman sums in our DFT code (100 atoms): 921 s on 16 vCPUs (AMD EPYC)."]}